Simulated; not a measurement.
{"formula": "Y3MgAg3In2", "space_group": "Amm2", "property": "plasma frequency and Fermi velocity", "method": {"name": "r²SCAN", "program": "The DFT code and BoltzTraP2 26.3.1", "known_error": "In our tests on 28 metals, its plasma frequencies missed the measured ones by 13% in the median and were mostly too high, most of all in the magnets Fe and FeSn, at 1.7 and 2.6 times the measured."}, "notes": ["BoltzTraP2 interpolated the bands from 430 irreducible k-points. The sums over the Fermi surface are at 300 K, without spin–orbit coupling. The plasma frequency is Drude's, unscreened. All electrons are taken to have one mean free path λ, which isn't calculated. Correlations that make electrons heavier are left out."], "values": {"plasma_frequency_eV": 3.67, "rms_fermi_velocity_1e5_m_per_s": 4.34, "resistivity_times_mean_free_path_1e-16_ohm_m2": 17.4, "lowest_plasma_frequency_eV": 2.73, "highest_plasma_frequency_eV": 5.05, "resistivity_times_mean_free_path_along_best_axis_1e-16_ohm_m2": 9.74, "resistivity_times_mean_free_path_along_worst_axis_1e-16_ohm_m2": 29.3}, "structure": {"cell": {"a": 4.103, "b": 13.32, "c": 7.667}, "sites": [["Y", "2a", 0, 0, 0], ["Y", "4d", 0, 0.2071, 0.3907], ["Mg", "2b", 0.5, 0, 0.3462], ["Ag", "2a", 0, 0, 0.5871], ["Ag", "4e", 0.5, 0.1636, 0.0958], ["In", "4e", 0.5, 0.1276, 0.7171]], "relaxed_in": "r²SCAN", "starting_structure": "a calculated one from the Open Quantum Materials Database"}, "ground_state": {"method": "r²SCAN", "program": "dft", "energy_above_hull_meV_per_atom": 7, "magnetic_order": "none"}, "notes_on_the_results": {"notes": ["The plasma frequency is 5.05 eV along a, 2.73 along b and 2.73 along c, with a root mean square of 3.67. On their own k-mesh, these sums have 0.63 states per eV and atom at the Fermi level.", "The resistivity times λ is 9.74 × 10⁻¹⁶ Ω m² along a, 27.9 along c and 29.3 along b, with a harmonic mean of 17.4."]}, "run_times": {"this_property": ["r²SCAN single point with band energies (9 atoms, 210 k-points, bands at 70 k-points): 22 s on 4 vCPUs (AMD EPYC).", "r²SCAN single point with band energies, 4 runs (9 atoms, 210 k-points): from 15 s (bands at 320 k-points) to 28 s (bands at 430 k-points) on 16 vCPUs (AMD EPYC), summing to 89 s.", "BoltzTraP2, band interpolation and Boltzmann transport, 3 runs (9 atoms, 6 bands): from 9 s (70 irreducible k-points) to 10 s (430 irreducible k-points) on 4 vCPUs (AMD EPYC), summing to 28 s.", "Together these used 27 vCPU-minutes."]}}